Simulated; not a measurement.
{"property": "capture of carriers at a defect's level", "host": "monoclinic ZrO₂", "formula": "ZrO2", "space_group": "P2_1/c", "defect": "C on a site of O", "symbol": "C_O", "level": "(+1/0)", "lies_on": "site 1 of O's 2 kinds (4 Zr at a mean 2.21 Å in the crystal)", "method": "Every value is calculated by DFT, and not measured, in our plane-wave PAW DFT code. Each is under its method's name: the screened hybrid HSE06; DD-r²SCAN, which is r²SCAN with a share of 1/ε∞ = 0.206 of unscreened exact exchange; the middle-range hybrid HISS; or plain r²SCAN, whose gap is too narrow. The cell has 144 sites, on r²SCAN's lattice, with one mean-value k-point and smooth cutoffs centred on 510 eV (HSE06 and HISS) and 540 eV (DD-r²SCAN and r²SCAN). Each charge's start came from a search of many sites, shapes and spins in r²SCAN and HSE06, on an earlier build. HSE06 relaxed those starts. To find two states that a downhill path joins, one charge's structure is then given the other charge and relaxed. Each method relaxed both states at those spins, and followed each along the line through the minima, with closed shells kept unpolarised. Lower electronic states were searched for at both minima's structures, and not at the other points. The points take a looser SCF tolerance than the default, which moved a test's energy by under 0.2 meV. Where the carrier leaves its orbital on the defect, the difference of the two curves is extended as a straight line. Levels have Kumagai and Oba's correction (Phys. Rev. B 89, 195205), and count from that method's own band edges. The ions beyond the cell are added, as a second vibration that a point charge displaces, to the relaxation energies, Huang–Rhys factors, light, barriers and cross-sections. Cross-sections follow Alkauskas, Yan and Van de Walle (Phys. Rev. B 90, 075202), on each method's anharmonic curves. All take HSE06's electron–phonon coupling with the bands within 26 meV of the edge, uncorrected for the cell's charge, and a point charge's Sommerfeld factor at HSE06's harmonic mean mass. That analysis is by our own code. There is no spin–orbit coupling, dispersion term, vibrational entropy or narrowing of the gap by vibrations.", "lab_check": {"result": "This kind missed most of the marks that were set before it was compared with measurements. Only its levels passed. The figures are HSE06's, mostly for Si, Ge and GaN, and no gate oxide or silicon nitride was checked.", "levels": "Passed in HSE06 and DD-r²SCAN, and missed in the other two. 55 of 57 were found, and missed by 0.13 eV on average (10% of the gap), and by up to 0.67. DD-r²SCAN's missed by 0.13, HISS's by 0.18 and r²SCAN's by 0.28. Differences within a host missed by 0.14 eV, which is 90% of their mean size, though those over 0.2 eV had the right sign in 93% of pairs. The only three in oxides (Ga₂O₃ and ZnO) were all about 0.4 eV too shallow (34 to 71% of their depth). HSE06's gaps of GaN and AlN are 8% too narrow, and the other hybrids' 5 to 16% too wide. Oxides' gaps may be further off.", "relaxation_energies": "Missed. 20 were too large by 0.17 eV on average (53% of the measured mean), as an offset and not a factor, and the other hybrids' were larger still. In GaN about 0.07 eV of that comes from how the measured ones are defined. Changes within a host were good to 28%, and those over 0.1 eV had the right sign in 96% of pairs. Ten phonon energies were 37% too low, largely as they leave out the ions beyond the cell.", "light": "Missed. All 16 energies were too low, by 0.45 eV on average (17%; DD-r²SCAN's missed by 12% and HISS's by 11%) and by up to 1.3 in ZnO, though changes over 0.2 eV within a host all had the right sign. Ten widths in GaN were within 11% on average, but their order was unreliable.", "cross_sections": "Missed badly. 30 of 44 got a value. The 16 that release under three times their relaxation energy were off by a median factor of 10, and by up to 10⁵. The other 14 were off by a median factor of about 6,000, and by up to 10¹⁰ or more, nearly all too low, as were all 7 at attractive centres.", "barriers": "Missed. The cross-sections' own had a value for only 11, which missed by 0.02 eV on average, or as much as their size. Of the 16 classical barriers on the curves, 8 were under 0.1 eV, and the rest were 0.12 to 2.3 eV. So a high barrier or a small cross-section here doesn't show that the real capture is slow."}, "known_error": "A random sample, of 69 levels of 25 defects, was repeated in HSE06 in a cell about twice as large, at one k-point. In gaps over 2 eV the levels moved by 0.3% of the gap on average, the relaxation energies by 1.5% of their mean and the barriers by 5% of theirs. In narrower gaps those were 1.3%, 7% and 27%, the last mostly in a few cases. Cross-sections typically moved under twofold, but at worst by over 10⁵ (in Ge). By the later, fuller set of those repeats, about one in nine distances between the minima, and one in seven Huang–Rhys factors, moved by 10% or more. Searching 26 crossings in all coordinates changed their barriers by about 20% of their mean, and lowered 5 by over 0.1 eV. In a small cell, VASP's HSE06 repeated 172 sums of the two relaxation energies to 0.3% of their mean in the wider gaps, and to 0.5% in the narrower. In one more it ended in another electronic state, and was 55% higher. A barrier that rests on an extended curve is rough. Searching 61 defects again, with three times the random moves, found a lower state at 7 of their 183 stable charges (4%).", "definitions": "Q is the mass-weighted distance along the straight line from the higher charge's minimum (x = 0) to the lower's (x = 1). A charge's relaxation energy is its energy at the other's structure above its own minimum. Its phonon energy is from the cell's curvature along Q about that minimum, and its Huang–Rhys factor counts the phonons in its relaxation. A barrier on the curves is the least classical energy at which the two states meet, with the carrier at its band's edge. Tunnelling or a crossing off the line can make a real activation energy far lower, and a repulsive centre's field adds to it. Marcus's is (released − λ)²/4λ, for the mean relaxation energy λ, where the two are within twofold. A capture is inverted if it releases more than the final charge's relaxation energy. Light's energies are vertical ones, between the level and that band's edge. They're given where they lie in the gap and both charges keep the carrier on the defect, and don't show that it glows. A width is at half height, for a Gaussian. It takes one vibration along the line for all those in the cell, and so is narrower than they would give wherever soft and stiff ones both take part. A cross-section is for direct capture by many phonons alone, into one final structure, and is the coefficient over √(3kT/m), with the density-of-states mass. It leaves out capture through excited or hydrogen-like states, other vibrations, Auger capture and light, so a real one can be far larger. The carrier is taken to be in its band, though many oxides trap holes by themselves. A host's atom between the sites, with an empty site beside it, has sometimes just swung aside by about 1 Å, with its bonds whole. A small v is a vacancy.", "notes_with_values_in_HSE06_unless_they_name_another_method": ["In this host HSE06 traps a hole with no defect, about 0.18 eV from its band's edge. So a defect binds one only by as much as its level is deeper than that.", "Some of these results are doubtful; see the notes after them."], "band_gap_eV": {"HSE06": 5.29, "DD-r²SCAN": 6.01, "HISS": 6.14, "r²SCAN": 4.15}, "level_above_valence_band_eV": {"HSE06": 2.89, "DD-r²SCAN": 3.32, "HISS": 3.55, "r²SCAN": 2.12}, "distance_between_the_minima_u½Å": {"HSE06": 2.77, "DD-r²SCAN": 2.72, "HISS": 2.53, "r²SCAN": 2.8}, "longest_move_of_an_atom_Å": {"HSE06": 0.34, "DD-r²SCAN": 0.32, "HISS": 0.26, "r²SCAN": 0.35}, "part_of_each_relaxation_energy_from_ions_beyond_the_cell_eV": 0.27, "states": [{"charge": 1, "net_spin_μB": 1, "structure_in_HSE06": "One C lies 0.54 Å from a 4-fold site of O, with 1 O at 1.40 Å and 4 Zr at 2.16 to 2.50 Å. Of the host's other atoms, these have drawn apart: O–Zr from 2.07 to 2.79 Å.", "relaxation_energy_eV": {"HSE06": 1.21, "DD-r²SCAN": 1.23, "HISS": 1.26, "r²SCAN": 1.13}, "phonon_energy_meV": {"HSE06": 32, "DD-r²SCAN": 33, "HISS": 36, "r²SCAN": 30}, "Huang_Rhys_factor": {"HSE06": 33.0, "DD-r²SCAN": 33.0, "HISS": 31.0, "r²SCAN": 32.0}}, {"charge": 0, "net_spin_μB": 0, "structure_in_HSE06": "One C lies 0.35 Å from a 4-fold site of O, with 1 O at 1.51 Å and 4 Zr at 2.13 to 2.30 Å. Of the host's other atoms, these have drawn together: O–Zr from 3.61 to 2.71 Å. Of the host's other atoms, these have drawn apart: O–Zr from 2.07 to 2.88 Å.", "relaxation_energy_eV": {"HSE06": 1.14, "DD-r²SCAN": 1.17, "HISS": 1.21, "r²SCAN": 1.07}, "phonon_energy_meV": {"HSE06": 32, "DD-r²SCAN": 33, "HISS": 36, "r²SCAN": 31}, "Huang_Rhys_factor": {"HSE06": 30.0, "DD-r²SCAN": 30.0, "HISS": 29.0, "r²SCAN": 29.0}}], "electron_capture": {"reaction": "C_O(+1) + e⁻ → C_O(0)", "centre": "attractive", "energy_released_eV": {"HSE06": 2.4, "DD-r²SCAN": 2.69, "HISS": 2.59, "r²SCAN": 2.03}, "Marcus's_barrier_eV": {"HSE06": 0.32, "DD-r²SCAN": 0.47, "HISS": 0.37, "r²SCAN": 0.2}, "emitted_light_eV": {"HSE06": 1.26, "DD-r²SCAN": 1.52, "HISS": 1.38, "r²SCAN": 0.96}, "its_width_at_0_K_eV": {"HSE06": 0.51, "DD-r²SCAN": 0.52, "HISS": 0.55, "r²SCAN": 0.49}, "absorbed_light_that_frees_the_carrier_eV": {"HSE06": 3.6, "DD-r²SCAN": 3.92, "HISS": 3.85, "r²SCAN": 3.16}, "doubts_on_the_cross_section": "With the coupling at C_O(+1) instead, HSE06 gives 3.2e-18 cm². An attractive centre often captures much faster through its hydrogen-like states.", "direct_multiphonon_cross_section_at_300_K_cm²": {"HSE06": 5.1e-17, "DD-r²SCAN": 1.3e-18, "HISS": 1.8e-17, "r²SCAN": 1.3e-15}, "its_range_among_the_hybrids_in_decades": 1.6, "in_HSE06": {"coupling_eV_per_u½Å": 0.043, "coupling_taken_at": "C_O(0)", "Sommerfeld_factor_at_300_K": 9.7, "coefficient_at_300_K_cm³_per_s": 3.4e-10, "cross_section_cm²": {"150 K": 1.8e-17, "450 K": 1.7e-16}, "its_activation_energy_near_300_K_eV": 0.07}}, "hole_capture": {"reaction": "C_O(0) + h⁺ → C_O(+1)", "centre": "neutral", "energy_released_eV": {"HSE06": 2.89, "DD-r²SCAN": 3.32, "HISS": 3.55, "r²SCAN": 2.12}, "Marcus's_barrier_eV": {"HSE06": 0.63, "DD-r²SCAN": 0.94, "HISS": 1.08, "r²SCAN": 0.24}, "emitted_light_eV": {"HSE06": 1.69, "DD-r²SCAN": 2.09, "HISS": 2.29, "r²SCAN": 0.99}, "its_width_at_0_K_eV": {"HSE06": 0.55, "DD-r²SCAN": 0.55, "HISS": 0.57, "r²SCAN": 0.52}, "absorbed_light_that_frees_the_carrier_eV": {"HSE06": 4.03, "DD-r²SCAN": 4.49, "HISS": 4.75, "r²SCAN": 3.19}, "doubts_on_the_cross_section": "With the coupling at C_O(0) instead, HSE06 gives 5.3e-22 cm².", "direct_multiphonon_cross_section_at_300_K_cm²": {"HSE06": 1.5e-23, "DD-r²SCAN": "under 1e-24", "HISS": "under 1e-24", "r²SCAN": 6.5e-20}, "in_HSE06": {"coupling_eV_per_u½Å": 0.0008, "coupling_taken_at": "C_O(+1)", "Sommerfeld_factor_at_300_K": 1.0, "coefficient_at_300_K_cm³_per_s": 9.7e-17, "cross_section_cm²": {"150 K": 1.7e-24, "450 K": 1.4e-22}, "its_activation_energy_near_300_K_eV": 0.12}}, "agreement_between_methods": {"the_level_lies": {"in the gap's upper half": "HSE06, DD-r²SCAN, HISS and r²SCAN"}, "the_lower_barrier_on_the_curves_is": {"the electron's": "HSE06, DD-r²SCAN and HISS", "neither, within 0.05 eV or both too high": "r²SCAN"}, "the_electron's_capture_is": {"inverted": "HSE06, DD-r²SCAN, HISS and r²SCAN"}, "the_hole's_capture_is": {"inverted": "HSE06, DD-r²SCAN, HISS and r²SCAN"}, "range_of_λ_among_the_hybrids_as_percent_of_its_mean": 5}, "atoms_in_HSE06": {"orbital_that_takes_the_carrier": "By Löwdin's projections at x = 0.5 and one k-point, which can make like atoms differ, it has 46% on C1 (mostly p), 15% on O1 (mostly p), 9% on Zr4 (mostly d) and 8% on Zr3 (mostly d), and 1% on the half of the atoms that is furthest from the defect.", "bonds_and_near_distances_that_change_most_Å_from_+1_to_0": ["O1–Zr4 3.140 → 2.709", "Zr3–C1 2.470 → 2.265", "Zr4–C1 2.497 → 2.299", "Zr4–O5 2.027 → 2.139", "O1–C1 1.402 → 1.512", "O1–Zr5 2.785 → 2.880"], "columns": "atom | place at x = 0, in Å from the defect's middle | move to x = 1, in Å | moments at x = 0 and 1, in μB | Bader charges likewise", "nearest_atoms": ["C1 | 0.00 0.00 0.00 | 0.18 0.01 0.04 | 0.46 0.00 | -0.58 -1.06", "O1 | -1.24 -0.33 -0.58 | 0.23 -0.20 -0.15 | 0.19 0.00 | -1.21 -1.18", "Zr1 | -1.14 -1.21 1.38 | 0.07 0.06 -0.06 | 0.03 0.00 | 2.59 2.57", "Zr2 | -0.52 1.31 -1.71 | 0.00 -0.02 0.09 | 0.02 0.00 | 2.63 2.62", "Zr3 | 1.15 1.55 1.54 | -0.04 -0.06 -0.06 | 0.07 0.00 | 2.69 2.65", "Zr4 | 1.60 -1.55 -1.11 | -0.10 0.06 0.03 | 0.10 0.00 | 2.69 2.66", "O2 | 0.08 2.67 -0.14 | -0.01 0.06 -0.01 | 0.03 0.00 | -1.39 -1.39", "O3 | 0.05 -2.71 -0.06 | 0.01 -0.08 0.02 | 0.02 0.00 | -1.38 -1.37", "O4 | 0.98 -0.01 -2.57 | 0.01 0.02 -0.03 | 0.01 0.00 | -1.39 -1.39", "Zr5 | -3.66 -1.60 -1.08 | 0.01 -0.01 0.00 | 0.00 0.00 | 2.71 2.70", "O5 | 2.81 -3.02 -1.83 | -0.01 -0.01 0.01 | 0.01 0.00 | -1.33 -1.34"]}, "curves_in_HSE06": {"columns": "x | Q in u½Å | the cell's energy in eV above its own minimum, of C_O(+1) | of C_O(0). Brackets mark a point that the curve leaves out, as one charge's electrons are changing their state there or before it, and a dash one that wasn't obtained.", "points": ["-1.76 | -4.87 | 2.590 | (5.321)", "-1.27 | -3.52 | 1.389 | 3.888", "-0.82 | -2.27 | 0.592 | 2.644", "-0.39 | -1.08 | 0.136 | 1.617", "0.00 | 0.00 | 0.000 | 0.870", "0.25 | 0.69 | 0.058 | 0.501", "0.50 | 1.39 | 0.233 | 0.228", "0.75 | 2.08 | 0.526 | 0.058", "1.00 | 2.77 | 0.940 | 0.000", "1.39 | 3.85 | 1.829 | 0.154", "1.76 | 4.88 | 2.965 | 0.625", "2.11 | 5.86 | (4.256) | 1.434", "2.45 | 6.79 | – | 2.643"]}, "host_crystal": {"primitive_cell_Å": ["5.1534 0.0000 -0.0098", "0.0000 5.2249 0.0000", "-0.8617 0.0000 5.2606"], "supercell_matrix": [[-1, -2, -1], [1, -2, 1], [-2, 1, 1]], "nearest_image_Å": 12.5, "means_over_directions_in_r²SCAN": {"optical_permittivity": 4.86, "static_permittivity": 20.1, "mean_longitudinal_optical_phonon_meV": 87}, "masses_of_one_band_and_valley_in_HSE06": {"electron": {"density_of_states": 3.1, "harmonic_mean": 1.4}, "hole": {"density_of_states": 3.3, "harmonic_mean": 2.6}}}, "notes_on_the_results": {"notes_with_values_in_HSE06_unless_they_name_another_method": ["This C_O(+1) lies 0.14 eV above the lowest that was found at that charge, which lies on site 2 of O's 2 kinds (3 Zr at a mean 2.09 Å in the crystal). The level between the two charges' lowest states, which needs a change of site, is at 3.04 eV from the valence band's edge.", "C_O(+1) is never the lowest charge (a negative U), by at least 0.04 eV: +3 and -2 are equal at 2.99 eV from the valence band's edge, though their lowest states and its own aren't all on one kind of site.", "C_O(0) is never the lowest charge (a negative U), by at least 0.09 eV: +3 and -2 are equal at 2.99 eV from the valence band's edge, though their lowest states and its own aren't all on one kind of site."]}, "run_times": ["HSE06 relaxation and search for lower electronic states in our DFT code, 4 runs (144 atoms): 23 to 37 s each on one H100.", "HSE06 in our DFT code: both charges' relaxations, the points of both curves, and the searches for lower electronic states (144 atoms): 197 s on one H100.", "HSE06 relaxation of the perfect supercell, and band edges in the primitive cell, in our DFT code (144 atoms): 16 s on one H200.", "HSE06 electron–phonon couplings with the band edges in our DFT code (144 atoms): 123 s on one H100.", "DD-r²SCAN in our DFT code: both charges' relaxations, the points of both curves, and the searches for lower electronic states (144 atoms): 218 s on one H100.", "DD-r²SCAN relaxation of the perfect supercell, and band edges in the primitive cell, in our DFT code (144 atoms): 24 s on one H200.", "HISS in our DFT code: both charges' relaxations, the points of both curves, and the searches for lower electronic states (144 atoms): 232 s on one H100.", "HISS relaxation of the perfect supercell, and band edges in the primitive cell, in our DFT code (144 atoms): 33 s on one H200.", "r²SCAN in our DFT code: both charges' relaxations, the points of both curves, and the searches for lower electronic states (144 atoms): 798 s on 32 vCPUs (AMD EPYC 9755).", "r²SCAN relaxation of the perfect supercell, and band edges in the primitive cell, in our DFT code (144 atoms): 12 s on 32 vCPUs (AMD EPYC)."]}